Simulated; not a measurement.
{"formula": "La2Fe2C2N", "space_group": "C2/m", "property": "orbital make-up of the electronic states", "method": {"name": "r²SCAN, with Löwdin's projections of the states", "program": "our DFT code", "known_error": "In our tests on 61 crystals, our DFT code and VASP agreed within 0.05 eV on a centre and 1 point on a share nine times in ten, but another choice of orbitals often changes a share by 10 to 60% of itself, and typically moves a centre by 0.1 eV, or by 0.3 for an early metal's d and 0.7 for a metal's p."}, "notes": ["Our DFT code projects the states on free atoms' orbitals, made orthogonal by Löwdin's method, and our own script averages over energy, so counts and shares are approximate.", "A shell's centre is the mean energy of the middle 80% of its filled states, over all its element's atoms, and its marks are the means around their 10% and 90% points. Its count includes its share of the bonds, so a formally empty shell has one too.", "What a shell has below the lowest energy that is counted, as in the 2s bands of N, O and F, is left out, so its count can be short.", "Energies are from the Fermi level, and states are counted down to −12 eV. A shell may have gaps between its marks, so its centre is a mean and needn't be a level. Weight in a distant band can pull a mark far out, and the centre too.", "Densities of states are of both spins, and are converged to about 5%, except beside narrow peaks and in dips. Those at the Fermi level are averaged over about 0.1 eV, so beside a steep edge they take in its tail.", "The rest of the states lies in shells that aren't named, such as most elements' outer s, or in no orbital, as between the atoms. Most metals' empty p shells aren't projected on, so their neighbours' counts and shares take in part of that weight.", "The d shell of La is wide enough to take in part of the neighbours' states, so its weight in the filled states and at the Fermi level can be too high.", "The f shell of La is empty in the free atom, so its count is mixed in from other states, and its weight in the filled states and at the Fermi level depends much on the projection.", "The remaining notes are on the crystal's structure and ground state.", "A non-collinear magnetic order, of which none was calculated, may be lower.", "r²SCAN can give a metal moments that are too large, or that the real one lacks, and can choose the wrong order.", "r²SCAN puts the magnetic metals Cr, Fe and Co too low in energy beside many of their compounds, so this crystal's energy above the hull may be too high."], "caution": "The crystal's structure or ground state is in some doubt; see the notes after the results.", "values": {"filled_shells": {"La 5d": {"electrons_per_atom": 1.9, "centre_eV": -3.06, "lower_mark_eV": -7.8, "upper_mark_eV": -0.6}, "La 4f": {"electrons_per_atom": 0.2, "centre_eV": -2.13, "lower_mark_eV": -5.6, "upper_mark_eV": -0.3}, "Fe 3d": {"electrons_per_atom": 6.5, "centre_eV": -3.04, "lower_mark_eV": -5.3, "upper_mark_eV": -0.7}, "C 2p": {"electrons_per_atom": 3.3, "centre_eV": -3.24, "lower_mark_eV": -5.1, "upper_mark_eV": -1.0}, "N 2p": {"electrons_per_atom": 4.0, "centre_eV": -4.4, "lower_mark_eV": -6.0, "upper_mark_eV": -1.9}}, "states_at_the_fermi_level_per_eV_per_atom": 0.26, "mean_states_per_eV_per_atom_in_ranges_from_the_fermi_level": {"−1.5 to 0 eV": 0.56, "−0.3 to 0 eV": 0.35, "0 to 0.3 eV": 0.28, "0 to 1.5 eV": 0.59}, "shares_at_the_fermi_level_percent": {"Fe 3d": 44, "La 5d": 24, "C 2p": 15, "La 4f": 7, "N 2p": 4, "the rest": 6}, "states_at_the_fermi_level_per_eV_per_atom_of_its_element": {"La 5d": 0.22, "La 4f": 0.061, "Fe 3d": 0.4, "C 2p": 0.14, "N 2p": 0.076}}, "structure": {"cell": {"a": 10.496, "b": 3.498, "c": 6.445, "beta": 122.42}, "sites": [["La", "4i", 0.4358, 0, 0.6731], ["Fe", "4i", 0.2031, 0, 0.0822], ["C", "4i", 0.1973, 0, 0.7622], ["N", "2a", 0, 0, 0]], "relaxed_in": "r²SCAN", "starting_structure": "a calculated one from the Alexandria database"}, "ground_state": {"method": "r²SCAN", "program": "our DFT code", "energy_above_hull_meV_per_atom": 196, "magnetic_order": "antiferromagnetic"}, "notes_on_the_results": {"notes": ["Within 1.5 eV of the Fermi level the density of states, per eV and atom and averaged over about 0.1 eV, is highest (0.91) at the upper end of that range. Within 1.5 eV of the Fermi level it is lowest (0.26) at −0.05 eV.", "The remaining notes are on the crystal's structure and ground state.", "In its magnetic order, a distortion strains the crystal by up to 1.1% and shifts atoms by up to 0.04 Å, which is averaged out in the structure that is given."]}, "run_times": {"this_property": ["Our DFT code, r²SCAN single point with density of states (14 atoms, 294 k-points, 1,716-point k-mesh for the density of states, spin-polarised): 2.1 min on 16 vCPUs (Intel Xeon)."]}}